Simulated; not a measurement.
{"formula": "Ca2EuRuO6", "space_group": "Pc", "property": "orbital make-up of the electronic states", "method": {"name": "r²SCAN, with Löwdin's projections of the states", "program": "our DFT code", "known_error": "In our tests on 61 crystals, our DFT code and VASP agreed within 0.05 eV on a centre and 1 point on a share nine times in ten, but another choice of orbitals often changes a share by 10 to 60% of itself, and typically moves a centre by 0.1 eV, or by 0.3 for an early metal's d and 0.7 for a metal's p."}, "notes": ["Our DFT code projects the states on free atoms' orbitals, made orthogonal by Löwdin's method, and our own script averages over energy, so counts and shares are approximate.", "A shell's centre is the mean energy of the middle 80% of its filled states, over all its element's atoms, and its marks are the means around their 10% and 90% points. Its count includes its share of the bonds, so a formally empty shell has one too.", "What a shell has below the lowest energy that is counted, as in the 2s bands of N, O and F, is left out, so its count can be short.", "Energies are from the valence-band top, and states are counted down to −12 eV. A shell may have gaps between its marks, so its centre is a mean and needn't be a level. Weight in a distant band can pull a mark far out, and the centre too.", "The shares of the highest filled and the lowest empty state are means over any states that are degenerate with them. Those within 0.3 eV can differ, since a flatter band nearby can outweigh that state.", "The rest of the states lies in shells that aren't named, such as most elements' outer s, or in no orbital, as between the atoms. Most metals' empty p shells aren't projected on, so their neighbours' counts and shares take in part of that weight.", "The empty d shell of Ca is projected on for the shares, and not for the counts.", "The d shells of Ca and Eu are wide enough to take in part of the neighbours' states, so their weight in the filled states can be too high.", "These states are calculated without spin–orbit coupling, which would split Eu 4f.", "The remaining notes are on the crystal's structure and ground state.", "r²SCAN puts Eu's filled 4f levels too high, which narrows the gap of a compound of divalent Eu or closes it, and its volume can be 5% too small. It also binds trivalent Eu too weakly, by about 0.6 eV for each Eu atom beyond its usual error, in our test against measurement.", "Beside the open 4f shell of trivalent Ce, Eu or Yb, the gap in r²SCAN usually opens at the 4f levels, and was 4 to 8 times too narrow in our tests on five oxides.", "r²SCAN can choose the wrong magnetic order, or give one to a crystal that really has none."], "caution": "The crystal's structure or ground state is in some doubt; see the notes after the results.", "structure": {"cell": {"a": 5.521, "b": 5.844, "c": 9.726, "beta": 124.91}, "sites": [["Ca", "2a", 0, 0.19, 0], ["Ca", "2a", 0.2637, 0.2452, 0.7455], ["Eu", "2a", 0.5224, 0.3136, 0.4853], ["Ru", "2a", 0.766, 0.248, 0.2461], ["O", "2a", 0.0037, 0.4278, 0.1977], ["O", "2a", 0.1142, 0.193, 0.4748], ["O", "2a", 0.4217, 0.3063, 0.0198], ["O", "2a", 0.5316, 0.0732, 0.3012], ["O", "2a", 0.6634, 0.4765, 0.8195], ["O", "2a", 0.8589, 0.0322, 0.6746]], "relaxed_in": "r²SCAN", "starting_structure": "a guess, made by putting other elements into another crystal's structure, and relaxing or resizing it with learned potentials"}, "values": {"filled_shells": {"Eu 5d": {"electrons_per_atom": 1.1, "centre_eV": -3.09, "lower_mark_eV": -5.2, "upper_mark_eV": -1.2}, "Eu 4f": {"electrons_per_atom": 6.3, "centre_eV": -1.03, "lower_mark_eV": -2.0, "upper_mark_eV": -0.5}, "Ru 4d": {"electrons_per_atom": 5.5, "centre_eV": -4.23, "lower_mark_eV": -5.6, "upper_mark_eV": -0.3}, "O 2p": {"electrons_per_atom": 5.0, "centre_eV": -2.55, "lower_mark_eV": -5.0, "upper_mark_eV": -0.9}}, "shares_within_0.3_eV_of_the_valence_band_top_percent": {"O 2p": 48, "Ru 4d": 32, "Eu 4f": 14, "Ca 3d": 2, "Eu 5d": 2, "the rest": 3}, "shares_within_0.3_eV_of_the_conduction_band_bottom_percent": {"Eu 4f": 77, "O 2p": 16, "Ru 4d": 5, "Eu 5d": 1, "Ca 3d": 1, "the rest": 2}, "shares_of_the_highest_filled_state_percent": {"O 2p": 56, "Ru 4d": 33, "Eu 4f": 5, "Ca 3d": 2, "Eu 5d": 1, "the rest": 2}, "shares_of_the_lowest_empty_state_percent": {"Eu 4f": 88, "O 2p": 9, "Ru 4d": 1, "Eu 5d": 1, "Ca 3d": 1, "the rest": 1}}, "ground_state": {"method": "r²SCAN", "program": "our DFT code", "energy_above_hull_meV_per_atom": 2, "magnetic_order": "antiferromagnetic"}, "notes_on_the_results": {"notes": ["The remaining notes are on the crystal's structure and ground state.", "Its Eu has a moment of about 6 μB, which marks it as trivalent, or nearly so. The real trivalent ion has no moment in its ground state, since its orbital moment, which is left out here, cancels its spin. r²SCAN also puts its one empty majority-spin 4f level at or just above the Fermi level, which closes any real gap or makes it far too narrow.", "The ground state leaves out spin–orbit coupling, which is strong on Ru, and can change or remove the moments, and with them the order and any gap."]}, "run_times": {"this_property": ["Our DFT code, r²SCAN single point with density of states, 2 runs (40 atoms, 72 k-points, 350-point k-mesh for the density of states, spin-polarised): 9.7 to 9.8 min each on 16 vCPUs (Intel Xeon).", "Of these, the runs added for the analysis of the shells (methods run: r²SCAN) used 2.6 vCPU-hours.", "Of these, the runs added for the analysis of the band edges (methods run: r²SCAN) used 2.6 vCPU-hours.", "A calculation may also rest on runs that weren't added for it."]}}